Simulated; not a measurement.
{"formula": "LaMgCu4Al2", "space_group": "R-3m", "property": "electric field gradients and quadrupole couplings", "method": {"name": "r²SCAN", "program": "dft", "known_error": "In our tests on 74 crystals, 83 quadrupole couplings of various elements lay typically 10% from the measured ones, and within 25% four times in five, though small ones can be far off."}, "notes": ["The gradients are for atoms at rest. Vzz is the tensor's principal value of largest size. A coupling is the size of eQVzz/h, for the isotope's tabulated quadrupole moment Q (Stone, IAEA, INDC(NDS)-0833, 2021). A site's number counts its element's sites in the structure's order."], "caution": "Some of these results are doubtful; see the notes after them.", "structure": {"cell": {"a": 4.199, "c": 27.075}, "sites": [["La", "3a", 0, 0, 0], ["Mg", "3b", 0, 0, 0.5], ["Cu", "6c", 0, 0, 0.1177], ["Cu", "6c", 0, 0, 0.4073], ["Al", "6c", 0, 0, 0.2379]], "relaxed_in": "r²SCAN", "starting_structure": "a calculated one from the Alexandria database"}, "values": {"sites": {"La": {"Vzz_1e21_V_per_m2": -9.5, "asymmetry": 0.0, "isotope": "139La", "quadrupole_coupling_size_MHz": 47.3, "highest_NQR_line_MHz": 10.1}, "Mg": {"Vzz_1e21_V_per_m2": -0.97, "asymmetry": 0.0, "isotope": "25Mg", "quadrupole_coupling_size_MHz": 4.68, "highest_NQR_line_MHz": 1.4}, "Cu1": {"Vzz_1e21_V_per_m2": 2.08, "asymmetry": 0.0, "Vzz_axis": "along c", "isotope": "63Cu", "quadrupole_coupling_size_MHz": 11.1, "highest_NQR_line_MHz": 5.54}, "Cu2": {"Vzz_1e21_V_per_m2": 2.34, "asymmetry": 0.0, "Vzz_axis": "along c (towards a neighbouring Mg)", "isotope": "63Cu", "quadrupole_coupling_size_MHz": 12.5, "highest_NQR_line_MHz": 6.24}, "Al": {"Vzz_1e21_V_per_m2": 2.75, "asymmetry": 0.0, "isotope": "27Al", "quadrupole_coupling_size_MHz": 9.76, "highest_NQR_line_MHz": 2.93}}}, "ground_state": {"method": "r²SCAN", "program": "dft", "energy_above_hull_meV_per_atom": 96, "magnetic_order": "none"}, "notes_on_the_results": {"notes": ["By Löwdin's projections, Cu1's d orbitals hold 9.77 electrons, and dxy + dx²−y² − (dxz + dyz)/2 − dz² is −0.04, with z along the axis of Vzz; Cu2's d orbitals hold 9.72 electrons, and dxy + dx²−y² − (dxz + dyz)/2 − dz² is −0.03, with z along the axis of Vzz. These counts move charge from anions to cations, so they compare only between sites with like neighbours, and to about 0.03 electron. A positive imbalance makes Vzz more positive, but uneven p orbitals, which aren't counted, often outweigh it.", "At La, Mg and Al, a coarser mesh of k-points may change the gradient by up to a quarter, or by 0.04 × 10²¹ V/m² where it is small."]}, "run_times": {"this_property": ["r²SCAN single point with electric field gradients (8 atoms, 3,267 k-points): 24 s on 16 vCPUs (AMD EPYC).", "r²SCAN single point with electric field gradients (8 atoms, 1,350 k-points): 33 s on 4 vCPUs (AMD EPYC).", "r²SCAN single point (8 atoms, 722 k-points): 26 s on 4 vCPUs (AMD EPYC).", "Together these used 10 vCPU-minutes."]}}